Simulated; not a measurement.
{"formula": "SnGeS2", "space_group": "Pm", "property": "one free layer's structure and bands, and the energy to peel it off the crystal", "method": {"name": "r²SCAN+rVV10, with HSE06 for the gap that is marked so", "program": "dft", "known_error": "In our tests its exfoliation energies lay within the wide scatter of measurements for three crystals and 35% under the one measurement for a fourth, the gaps of 11 monolayers were on average a fifth narrower than tunnelling spectra give on a substrate (which itself narrows them), and the ionisation energies of three dichalcogenides were within 0.15 eV of the usual values on a substrate, so that with the narrow gaps their affinities came out 0.4 to 0.6 eV too large, while wide-gap BN's ionisation energy was 1.5 eV too small. Those tests were all without HSE06."}, "notes": ["Energies are for each Å² that the layer has in the crystal.", "A layer's two faces differ, and the crystal's layers all point one way, so the free layer's energy includes that of the field across it, which the crystal lacks.", "X lies along the layer's a, and Y along its b.", "The layer is polar, so its ionisation energies and affinities are for its lower face and then its upper one, by the heights in its structure.", "The layer's other figures leave out spin–orbit coupling.", "The layer was relaxed with about 14 Å of vacuum between its images, keeping its symmetry, and wasn't tested for distortions or unstable vibrations. Its cell is converged to about 0.3% by its stress, with any steps made between relaxations in fixed cells.", "The space group and the ground state are the bulk crystal's, as are the sizes of the errors in the later notes, though their warnings about the method hold for the layer too."], "caution": "Some of these results are doubtful; see the notes after them.", "structure": {"free_layer": {"layer_group_in_its_standard_setting": "pm11", "cell": {"a": 3.576, "b": 5.746, "gamma": 90.0}, "columns": ["element", "x", "y", "height_Å"], "atoms": [["Sn", 0.0, 0.2319, -1.055], ["Ge", 0.5, 0.7111, 1.055], ["S", 0.0, 0.7692, -0.541], ["S", 0.5, 0.2848, 0.75]], "relaxed_in": "r²SCAN+rVV10"}, "bulk_crystal": {"cell": {"a": 4.639, "b": 3.766, "c": 5.679, "beta": 110.28}, "sites": [["Sn", "1a", 0, 0, 0], ["Ge", "1b", 0.4666, 0.5, 0.6501], ["S", "1a", 0.1132, 0, 0.496], ["S", "1b", 0.4025, 0.5, 0.0628]], "relaxed_in": "r²SCAN+rVV10", "starting_structure": "a calculated one from the Alexandria database"}}, "values": {"exfoliation_energy_meV_per_Å2": 26.2, "exfoliation_energy_meV_per_atom": 140, "layer_band_gap_eV": 1.88, "layer_gap_is_direct": false, "layer_least_direct_gap_eV": 2.22, "layer_valence_top_at": "a point 0.3 of the way from Γ to X", "layer_conduction_bottom_at": "a point 0.8 of the way from Γ to X", "layer_band_gap_hse06_eV": 2.34, "layer_band_gap_with_spin_orbit_eV": 1.84, "layer_ionisation_energy_eV": [5.22, 5.58], "layer_electron_affinity_eV": [3.33, 3.69], "layer_step_in_vacuum_level_eV": 0.36, "layer_magnetic_order": "none", "layer_thickness_between_outermost_nuclei_Å": 2.11, "layer_strain_when_freed_percent": {"least": -5.1, "greatest": 1.2}, "layer_spacing_in_the_crystal_Å": 4.35, "shortest_contact_between_layers_Å": 3.19}, "ground_state": {"method": "r²SCAN+rVV10", "program": "dft", "energy_above_hull_meV_per_atom": 53, "magnetic_order": "none"}, "notes_on_the_results": {"notes": ["Where the edges lie is less sure than the gap, since other valleys may come close.", "In HSE06, by the DFT code, at the same positions and without spin–orbit coupling or a dipole correction, the layer's gap is 2.34 eV, indirect by 0.34 eV. The crystal's gap in HSE06 is 0.44 eV.", "In the DFT code's r²SCAN+rVV10, with no dipole correction, the layer's gap is 1.84 eV with spin–orbit coupling and 1.89 eV without.", "The shortest contact between the crystal's layers is Sn–Ge, which may be partly a chemical bond, unlike those in the van der Waals crystals of our tests.", "The remaining notes are on the crystal's structure and ground state.", "Another structure of this formula, one from OQMD in space group Pmc2_1, lies 32 meV per atom below the crystal.", "In r²SCAN+rVV10, a gap as narrow as this crystal's is often half the real one, or less."]}, "run_times": {"this_property": ["r²SCAN+rVV10 single point, 9 runs (4 atoms): from 4 s (18 k-points) to 35 s (432 k-points) on 4 vCPUs (Intel Xeon), summing to 2.5 min.", "r²SCAN+rVV10 relaxation in a fixed cell, 6 runs (4 atoms, 48 k-points, cell with vacuum): from 13 s to 22 s (both of those: 5 steps) on 4 vCPUs (Intel Xeon), summing to 1.9 min.", "r²SCAN+rVV10 single point with band energies, 6 runs (4 atoms, 28 k-points, cell with vacuum): from 8 s (bands at 30 k-points) to 34 s (bands at 53 k-points) on 4 vCPUs (Intel Xeon), summing to 1.7 min.", "HSE06 single point with band energies, 2 runs (4 atoms): 25 s (30 k-points, bands at 6 k-points) and 25 s (160 k-points, bands at 2 k-points) on 16 vCPUs (Intel Xeon).", "r²SCAN+rVV10+SOC single point with band energies (4 atoms, 18 k-points, bands at 15 k-points): 15 s on 16 vCPUs (Intel Xeon).", "Together these used 42 vCPU-minutes."]}}